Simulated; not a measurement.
{"formula": "LaGaSe2", "space_group": "Pm", "property": "electric field gradients and quadrupole couplings", "method": {"name": "r²SCAN+rVV10", "program": "dft", "known_error": "In our tests on 74 crystals, 83 quadrupole couplings of various elements lay typically 10% from the measured ones, and within 25% four times in five, though small ones can be far off."}, "notes": ["The gradients are for atoms at rest. Vzz is the tensor's principal value of largest size. A coupling is the size of eQVzz/h, for the isotope's tabulated quadrupole moment Q (Stone, IAEA, INDC(NDS)-0833, 2021). A site's number counts its element's sites in the structure's order."], "caution": "The crystal's structure or ground state is in some doubt; see the notes after the results.", "values": {"sites": {"La": {"Vzz_1e21_V_per_m2": 1.61, "asymmetry": 0.39, "isotope": "139La", "quadrupole_coupling_size_MHz": 7.99, "highest_NQR_line_MHz": 1.69}, "Ga": {"Vzz_1e21_V_per_m2": -9.21, "asymmetry": 0.25, "Vzz_axis": "at 23° to its shortest bond (to Se)", "isotope": "69Ga", "quadrupole_coupling_size_MHz": 38.1, "highest_NQR_line_MHz": 19.2}, "Se1": {"Vzz_1e21_V_per_m2": -9.99, "asymmetry": 0.16}, "Se2": {"Vzz_1e21_V_per_m2": 10.7, "asymmetry": 0.08}}}, "structure": {"cell": {"a": 4.212, "b": 4.24, "c": 5.866, "beta": 110.11}, "sites": [["La", "1a", 0, 0, 0], ["Ga", "1b", 0.3267, 0.5, 0.4151], ["Se", "1a", 0.7149, 0, 0.4231], ["Se", "1b", 0.4369, 0.5, 0.8574]], "relaxed_in": "r²SCAN+rVV10", "starting_structure": "a calculated one from the Alexandria database"}, "ground_state": {"method": "r²SCAN+rVV10", "program": "dft", "energy_above_hull_meV_per_atom": 28, "magnetic_order": "none"}, "notes_on_the_results": {"notes": ["By Löwdin's projections, Ga's p orbital along the axis of Vzz holds 0.67 electrons, and the two across it 0.49 each on average. These counts move charge from anions to cations, so they compare only between sites with like neighbours, and to about 0.03 electron. In our tests an imbalance of under 0.2 electron followed the gradient poorly.", "The remaining notes are on the crystal's structure and ground state.", "At its size, the gap in r²SCAN+rVV10 is typically 20 to 40% too narrow, by our tests, and can be under half the real one."]}, "run_times": {"this_property": ["r²SCAN+rVV10 single point with electric field gradients (4 atoms, 400 k-points): 19 s on 4 vCPUs (AMD EPYC).", "r²SCAN+rVV10 single point (4 atoms, 400 k-points): 22 s on 4 vCPUs (AMD EPYC).", "Together these used 2.7 vCPU-minutes."]}}